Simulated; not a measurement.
{"formula": "Ti3Au4In", "space_group": "P4/mmm", "property": "Bader charges", "method": {"name": "r²SCAN, with Bader's analysis of the density", "program": "our DFT code", "known_error": "In our tests on over 100 crystals, our DFT code's and VASP's mean charges of an element differed by 0.01 e in the median, and by about 0.3 e at most, in perchlorates, where our DFT code's match a calculation with all the electrons."}, "notes": ["A Bader charge is not an oxidation state: in a salt it's usually smaller, and in an alloy it also counts how the atoms share the space.", "Our own script averages the atoms' charges, and gives any maximum of the density on a bond between two like atoms of a non-metal or metalloid to those atoms.", "Electrons between the atoms, as in an electride, count as an atom's unless the density has a maximum there.", "The values leave out spin–orbit coupling.", "The remaining notes are on the crystal's structure and ground state.", "r²SCAN can give a metal moments that are too large, or that the real one lacks, and can choose the wrong order."], "values": {"mean_charges_e": {"Ti": 1.42, "Au": -1.15, "In": 0.35}, "mean_basin_volumes_Å3": {"Ti": 10.9, "Au": 22.7, "In": 17.6}}, "structure": {"cell": {"a": 4.296, "c": 7.639}, "sites": [["Ti", "1a", 0, 0, 0], ["Ti", "1b", 0, 0, 0.5], ["Ti", "1c", 0.5, 0.5, 0], ["Au", "4i", 0, 0.5, 0.2417], ["In", "1d", 0.5, 0.5, 0.5]], "relaxed_in": "r²SCAN", "starting_structure": "a calculated one from the Alexandria database"}, "ground_state": {"method": "r²SCAN", "program": "our DFT code", "energy_above_hull_meV_per_atom": 62, "magnetic_order": "ferromagnetic"}, "run_times": {"this_property": ["Our DFT code, r²SCAN single point with Bader charges (8 atoms, 640 k-points, spin-polarised): 73 s on 4 vCPUs (AMD EPYC)."]}}